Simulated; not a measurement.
{"formula": "Sr2ZnO3", "space_group": "Immm", "property": "large polarons", "method": {"name": "r²SCAN, by Fröhlich's model and Feynman's solution of it, from the band masses, the Born charges and the vibrations at Γ", "program": "dft", "known_error": "In our tests on six simple semiconductors and halides, the electrons' coupling lay within 20% of the value that follows from measurements in five (listed by Devreese, arXiv:cond-mat/0004497) and was half of it in CuCl (whose measured phonon we took from memory), and holes, edges of d or f bands and compounds of Pb, Bi or Po weren't tested."}, "notes": ["Masses are in electron masses, at the polar phonons' energy from each band edge, and α is the Fröhlich coupling. The model leaves out short-range forces, which can trap a carrier whatever its α.", "Here k is in the reciprocal vectors of the cell that is given.", "The remaining notes are on the crystal's structure and ground state.", "The gap of an oxide of Zn, Cd, In or tetravalent Sn in r²SCAN is often half the real one."], "caution": "Some of these results are doubtful; see the notes after them.", "structure": {"cell": {"a": 3.478, "b": 3.977, "c": 12.941}, "sites": [["Sr", "4i", 0, 0, 0.3501], ["Zn", "2a", 0, 0, 0], ["O", "2d", 0.5, 0, 0.5], ["O", "4i", 0, 0, 0.1571]], "relaxed_in": "r²SCAN", "starting_structure": "a calculated one from the Open Quantum Materials Database"}, "values": {"electron_frohlich_coupling": null, "electron_polaron_binding_meV": null, "electron_polaron_mass_m_e": null, "hole_frohlich_coupling": null, "hole_polaron_binding_meV": null, "hole_polaron_mass_m_e": null, "mean_longitudinal_polar_phonon_meV": null}, "ground_state": {"method": "r²SCAN", "program": "dft", "energy_above_hull_meV_per_atom": 90, "magnetic_order": "none"}, "notes_on_the_results": {"notes": ["A vibration at Γ is imaginary, at 69i cm⁻¹, so the crystal would distort. That vibration's kinetic energy is 99% O.", "ε∞ is 4.03. What follows is for the undistorted crystal, and leaves out any vibration that stays imaginary with the long wave's own field. By the others, 1/ε∞ − 1/ε₀, as a mean over directions, is 0.172. The longitudinal polar modes that screen most lie between 52 and 71 meV. Of all this, only ε∞ counts as a value.", "Electrons, at Γ: the conductivity mass is 0.42, and α uses ⟨√m⟩² = 0.43. Summed over the polar modes, α is 1.76, and with a mean phonon of 57 meV the length √(ħ/2mω) is 12.6 Å. The polaron is bound by 102 meV, and its mass is 0.59. None of these numbers for the electrons counts as a value, since the crystal would distort, and since in r²SCAN another valley at the zone-boundary point k = (0.5, 0.5, 0), or a flat stretch of the band, lies within 0.05 eV of their edge, and the model leaves that out.", "Holes, at the zone-boundary point k = (0.5, 0.5, 0): the conductivity mass is 1.7, and α uses ⟨√m⟩² = 2.6. Summed over the polar modes, α is 4.41, and with a mean phonon of 56 meV the length √(ħ/2mω) is 5.1 Å. The polaron is bound by 263 meV, and its mass is 9.5. With the band's anisotropy, the coupling is taken to add to the polaron's mass as α = 5.67 would in a round band. By direction and band, the masses run from about 0.86 to 9.3 or more, so one mass stands for them only roughly. The polaron's mass is unsure, since at so strong a coupling it rises steeply with any error in α, and the carrier may trap itself. None of these numbers for the holes counts as a value, since the crystal would distort.", "With so narrow a calculated gap, ε∞ and a light band's mass can be far off, and the polarons' values with them.", "The remaining notes are on the crystal's structure and ground state.", "Another structure of this formula, one built by analogy with a form of Sr₂ZnS₃, in space group Pnma, lies 85 meV per atom below the crystal."]}, "run_times": {"this_property": ["r²SCAN DFPT Γ-point phonons, permittivity and Born charges with their ground state (6 atoms, 243 k-points, further k-points of its own for the field's response): 27 s on 16 vCPUs (Intel Xeon).", "r²SCAN single point with band energies, 7 runs (6 atoms, 144 k-points): from 4 s (bands at 5 k-points) to 14 s (bands at 91 k-points) on 4 vCPUs (Intel Xeon), summing to 63 s.", "Together these used 11 vCPU-minutes."]}}